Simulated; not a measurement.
{"formula": "Mg14NiVO16", "space_group": "Pmmm", "property": "magnetic ordering temperature, exchange couplings and magnons", "method": {"name": "r²SCAN linear response, with a classical Monte Carlo", "program": "The DFT code and UppASD 6.0.2"}, "notes": ["The spins are turned slightly, with all the electrons free to relax, and the energy is mapped on E = −Σ J e·e over pairs of unit vectors, so a positive J favours parallel spins.", "The magnons are from linear spin-wave theory without anisotropy.", "The response leaves out the U with which the crystal was relaxed.", "The Curie–Weiss temperature is much rougher than an ordering temperature, and can have the wrong sign where couplings compete.", "A coupling's neighbours are the number of such pairs that an atom of its first site has, on average.", "The remaining notes are on the crystal's structure and ground state.", "In our tests on oxides, the gap in r²SCAN with a U missed measured ones by 0.5 eV on average, and was about as often too wide as too narrow.", "r²SCAN+U can choose the wrong magnetic order, or give one to a crystal that really has none."], "caution": "Some of these results are doubtful; see the notes after them.", "structure": {"cell": {"a": 4.214, "b": 8.422, "c": 8.425}, "sites": [["Mg", "1a", 0, 0, 0], ["Mg", "1c", 0, 0, 0.5], ["Mg", "2o", 0.5, 0.2511, 0], ["Mg", "2p", 0.5, 0.2493, 0.5], ["Mg", "2s", 0.5, 0, 0.2498], ["Mg", "2t", 0.5, 0.5, 0.2481], ["Mg", "4u", 0, 0.2502, 0.249], ["Ni", "1e", 0, 0.5, 0], ["V", "1g", 0, 0.5, 0.5], ["O", "1b", 0.5, 0, 0], ["O", "1d", 0.5, 0, 0.5], ["O", "1f", 0.5, 0.5, 0], ["O", "1h", 0.5, 0.5, 0.5], ["O", "2m", 0, 0.2486, 0], ["O", "2n", 0, 0.2452, 0.5], ["O", "2q", 0, 0, 0.2492], ["O", "2r", 0, 0.5, 0.2459], ["O", "4v", 0.5, 0.2507, 0.2499]], "relaxed_in": "r²SCAN+U (U = 2.4 eV on Ni and 1 eV on V)", "starting_structure": "a calculated one from the Materials Project"}, "values": {"neel_temperature_K": 92, "mean_field_temperature_K": 267, "curie_weiss_temperature_K": -146, "model_keeps_the_order": true, "magnon_bandwidth_meV": 82, "fastest_magnon_speed_km_per_s": 28, "slowest_magnon_speed_km_per_s": 1.4, "mean_spins_with_what_they_induce_μB": {"Ni": 1.92, "V": 2.98}, "chief_couplings": [{"pair": "Ni–V", "distance_Å": 4.21, "neighbours": 2, "spins": "parallel", "J_meV": 7.4}, {"pair": "Ni–Ni", "distance_Å": 4.21, "neighbours": 2, "spins": "opposed", "J_meV": -28.6}, {"pair": "Ni–Ni", "distance_Å": 8.42, "neighbours": 2, "spins": "parallel", "J_meV": 0.9}, {"pair": "Ni–Ni", "distance_Å": 8.42, "neighbours": 2, "spins": "parallel", "J_meV": -0.6}, {"pair": "Ni–Ni", "distance_Å": 8.42, "neighbours": 2, "spins": "opposed", "J_meV": 0.0}, {"pair": "V–V", "distance_Å": 4.21, "neighbours": 2, "spins": "opposed", "J_meV": -24.5}]}, "ground_state": {"method": "r²SCAN+U", "program": "dft", "energy_above_hull_meV_per_atom": 32, "magnetic_order": "antiferromagnetic"}, "notes_on_the_results": {"notes": ["In this calculation it is an insulator.", "All of one atom's couplings add up to: Ni +72.8, V +64.2 meV. In such a sum each counts as positive where it favours this order. The model fades them out between 7 and 14 Å, and each sum is of the faded ones, though the chief couplings are given whole. In the model, parallel spins lie 53 meV per spin above this order, with the structure held.", "In the model this order is stable against every small turn, so no spiral, canting or other order lies lower.", "In one direction its order has next to no stiffness, since its layers or chains are hardly coupled or since couplings cancel, and a lone layer or chain of such spins never quite orders. So the Monte Carlo's figure is only an estimate: the temperature at which the order spreads across the finite sample that was simulated, or across one of its layers. Whether and where the real crystal orders would depend on its anisotropy and on quantum fluctuations, which are left out.", "The response is on a k-mesh of 48 points, with a smearing of 0.05 eV.", "With the same couplings, quantum spins that all had one S would have mean-field and Curie–Weiss temperatures (S + 1)/S times as large as these classical ones. But the model's moments differ in size, and if the real spins do too, no such factor holds.", "For Cr, Mn, Fe and Ni, r²SCAN's couplings are usually too strong (judging by Alaei et al., arXiv:2504.15764). Classical spins order too low, which partly hides that in the temperature.", "The remaining notes are on the crystal's structure and ground state.", "The lowest calculated mixture of competing phases rests on the fitted energy of Ni, with which that metal's compounds are usually off by 0.1 eV for each of its atoms, and seldom by over 0.3. Alloys and other metal-rich compounds of Ni are left out in r²SCAN+U, and one of them might lower the mixture."]}, "run_times": {"this_property": ["r²SCAN single point (64 atoms, 36 k-points, spin-polarised, light settings): 20 s on 16 vCPUs (AMD EPYC).", "r²SCAN single point with exchange couplings (64 atoms, 48 k-points, spin-polarised): 6.0 min on 16 vCPUs (Intel Xeon).", "UppASD, classical Heisenberg Monte Carlo temperature scan with the model's ground state and spin waves (4 spins and 156 couplings per cell, supercells of some thousands of spins): 4.2 min on 2 vCPUs (AMD EPYC).", "Together these used 1.8 vCPU-hours."]}}